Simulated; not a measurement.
{"formula": "Mn2AlCr3Se8", "space_group": "R-3m", "property": "infrared spectrum", "method": {"name": "r²SCAN, from the harmonic vibrations at Γ and the Born charges, with those charges from Berry phases, and with the electronic permittivity in HSE06", "program": "dft", "known_error": "In our tests of r²SCAN on 200 measured infrared and Raman lines of 41 crystals, half of the frequencies were within 1.6% and nine in ten within 7%, soft ones worst, but no intensity was compared with a measurement; none of those tests was on a magnet."}, "notes": ["In our tests HSE06's electronic permittivity was 5% below the measured one in MnO, and 7 to 25% below PBEsol+U's in four oxides.", "By symmetry, the optical modes are 4A1g + 5Eg, seen in Raman spectra alone; 6A2u + 8Eu, seen in infrared spectra alone; and 2A1u + A2g, seen in neither.", "Only a few kinds of bond are examined in naming a mode's motion, so it may also stretch others.", "The lines are at their harmonic, transverse frequencies. Stability away from Γ wasn't calculated. Intensities are areas, averaged over directions and for a mole of the formula as it's written. A relative one has the largest as 100, and is null where symmetry forbids the line. Brackets give the direction of the field that is absorbed. Only the main shares of the kinetic energy are given.", "The remaining notes are on the crystal's structure and ground state.", "r²SCAN can choose the wrong magnetic order, or give one to a crystal that really has none."], "caution": "The crystal's structure or ground state is in some doubt; see the notes after the results.", "structure": {"cell": {"a": 7.558, "c": 18.407}, "sites": [["Mn", "6c", 0, 0, 0.3757], ["Al", "3a", 0, 0, 0], ["Cr", "9d", 0.5, 0, 0.5], ["Se", "6c", 0, 0, 0.2395], ["Se", "18h", 0.1523, 0.8477, 0.0868]], "relaxed_in": "r²SCAN", "starting_structure": "a calculated one, made by putting other elements into a structure from the Materials Project or the Crystallography Open Database and relaxing it with the learned potential PET-OMat"}, "values": {"infrared_active_lines": 14, "strongest_line_cm-1": 257, "its_intensity_km_per_mol": 1222, "total_intensity_km_per_mol": 3075, "highest_polar_longitudinal_frequency_cm-1": 336, "lines": [{"frequency_cm-1": 92, "symmetry": "Eu (⊥ c)", "relative_intensity": 1, "raman_active": false, "kinetic_energy": "Se 75%, Cr 16%"}, {"frequency_cm-1": 93, "symmetry": "A1u", "relative_intensity": null, "raman_active": false, "kinetic_energy": "Se 74%, Cr 26%"}, {"frequency_cm-1": 97, "symmetry": "Eu (⊥ c)", "relative_intensity": 3, "raman_active": false, "kinetic_energy": "Se 57%, Mn 29%"}, {"frequency_cm-1": 98, "symmetry": "A2u (∥ c)", "relative_intensity": 0, "raman_active": false, "kinetic_energy": "Se 57%, Mn 32%"}, {"frequency_cm-1": 108, "symmetry": "Eg", "relative_intensity": null, "raman_active": true, "kinetic_energy": "Se 59%, Mn 41%"}, {"frequency_cm-1": 111, "symmetry": "A1g", "relative_intensity": null, "raman_active": true, "kinetic_energy": "Se 51%, Mn 49%"}, {"frequency_cm-1": 131, "symmetry": "Eg", "relative_intensity": null, "raman_active": true, "kinetic_energy": "Se 96%"}, {"frequency_cm-1": 138, "symmetry": "A2g", "relative_intensity": null, "raman_active": false, "kinetic_energy": "Se 100%"}, {"frequency_cm-1": 144, "symmetry": "Eg", "relative_intensity": null, "raman_active": true, "kinetic_energy": "Se 100%"}, {"frequency_cm-1": 144, "symmetry": "Eu (⊥ c)", "relative_intensity": 2, "raman_active": false, "kinetic_energy": "Se 75%, Cr 19%"}, {"frequency_cm-1": 171, "symmetry": "Eg", "relative_intensity": null, "raman_active": true, "kinetic_energy": "Se 93%"}, {"frequency_cm-1": 173, "symmetry": "A1g", "relative_intensity": null, "raman_active": true, "kinetic_energy": "Se 95%"}, {"frequency_cm-1": 205, "symmetry": "A2u (∥ c)", "relative_intensity": 0, "raman_active": false, "kinetic_energy": "Se 89%"}, {"frequency_cm-1": 220, "symmetry": "A2u (∥ c)", "relative_intensity": 9, "raman_active": false, "kinetic_energy": "Mn 49%, Se 41%", "motion": "stretches Mn–Se"}, {"frequency_cm-1": 221, "symmetry": "Eu (⊥ c)", "relative_intensity": 12, "raman_active": false, "kinetic_energy": "Mn 51%, Se 37%", "motion": "stretches Mn–Se"}, {"frequency_cm-1": 221, "symmetry": "A1g", "relative_intensity": null, "raman_active": true, "kinetic_energy": "Se 97%"}, {"frequency_cm-1": 231, "symmetry": "Eg", "relative_intensity": null, "raman_active": true, "kinetic_energy": "Se 52%, Mn 48%", "motion": "stretches Mn–Se"}, {"frequency_cm-1": 232, "symmetry": "Eu (⊥ c)", "relative_intensity": 3, "raman_active": false, "kinetic_energy": "Cr 63%, Se 24%"}, {"frequency_cm-1": 234, "symmetry": "A1g", "relative_intensity": null, "raman_active": true, "kinetic_energy": "Se 57%, Mn 43%", "motion": "stretches Mn–Se"}, {"frequency_cm-1": 240, "symmetry": "Eu (⊥ c)", "relative_intensity": 0, "raman_active": false, "kinetic_energy": "Cr 42%, Al 27%, Se 27%", "motion": "stretches Al–Se"}, {"frequency_cm-1": 240, "symmetry": "A1u", "relative_intensity": null, "raman_active": false, "kinetic_energy": "Cr 74%, Se 26%"}, {"frequency_cm-1": 257, "symmetry": "Eu (⊥ c)", "relative_intensity": 100, "raman_active": false, "kinetic_energy": "Cr 75%, Se 22%"}, {"frequency_cm-1": 266, "symmetry": "A2u (∥ c)", "relative_intensity": 63, "raman_active": false, "kinetic_energy": "Cr 58%, Se 21%, Al 19%"}, {"frequency_cm-1": 279, "symmetry": "A2u (∥ c)", "relative_intensity": 2, "raman_active": false, "kinetic_energy": "Cr 82%, Se 17%"}, {"frequency_cm-1": 301, "symmetry": "Eu (⊥ c)", "relative_intensity": 29, "raman_active": false, "kinetic_energy": "Cr 43%, Al 42%", "motion": "stretches Al–Se"}, {"frequency_cm-1": 317, "symmetry": "A2u (∥ c)", "relative_intensity": 28, "raman_active": false, "kinetic_energy": "Al 68%, Cr 25%", "motion": "stretches Al–Se"}]}, "ground_state": {"method": "r²SCAN", "program": "dft", "energy_above_hull_meV_per_atom": 7, "magnetic_order": "ferromagnetic"}, "notes_on_the_results": {"notes": ["The Born charges, as means over directions and each element's atoms, are 2.06 for Mn, 3.05 for Al, 1.91 for Cr and −1.61 for Se. A line's dipole needn't follow from the mean Born charges, since their principal values run from 2.34 to 4.46 for Al and from 1.20 to 3.05 for Cr.", "The remaining notes are on the crystal's structure and ground state.", "The gap depends on the magnetic order: on the k-points of the final runs in r²SCAN, an order with opposed spins at +2.7 meV per Mn or Cr atom has a gap about 0.4 eV wider than the given order's.", "Without a U, the gap in r²SCAN of a compound with moments on an open d shell can be several times too narrow."]}, "run_times": {"this_property": ["r²SCAN finite-difference Γ-point phonons with their ground state (14 atoms, 4×4×4 k-mesh, spin-polarised): 6.6 min on 16 vCPUs (Intel Xeon).", "r²SCAN single point with Berry-phase polarisation (14 atoms, 5×5×5 k-mesh, spin-polarised): 18 s on 4 vCPUs (AMD EPYC).", "r²SCAN single point with Berry-phase polarisation, 11 runs (14 atoms, 5×5×5 k-mesh, spin-polarised): 17 to 92 s each on 16 vCPUs, summing to 8.1 min.", "HSE06 single point (14 atoms, 3×3×3 k-mesh, spin-polarised): 30 s on 16 vCPUs (Intel Xeon).", "HSE06 DFPT permittivity and Born charges with their ground state (14 atoms, 3×3×3 k-mesh, further k-points of its own for the field's response, spin-polarised): 11 min on 32 vCPUs (AMD EPYC).", "Together these used 9.7 vCPU-hours."]}}